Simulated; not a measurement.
{"formula": "Sc6GaAl", "space_group": "P4/mmm", "property": "optical response and colour of a metal", "method": {"name": "r²SCAN", "program": "dft", "known_error": "In our tests on 21 metals, its reflectance near 633 nm missed the measured one by 4 percentage points in the median, but by 19 to 28 in copper, TiN and AuAl₂, and in an earlier test by 38 in VN."}, "notes": ["The spectrum is that of independent particles, without local fields or spin–orbit coupling. The free electrons' damping isn't calculated, but taken as 0.1 eV. The transitions between bands are smeared by 0.1 eV, and their lifetimes, which would smooth peaks and dips, are left out.", "A reflectance is a flat surface's at normal incidence, and the colour is that of its mirror reflection in daylight. They and ε are means over polarisations. The film is free-standing and has that mean ε, and the sunlight is AM1.5G. The sphere is far smaller than the wavelength, and a value for a range is a mean over photon energy. The dip is the lowest clear local minimum from 390 to 750 nm, and its place is only rough.", "These are the figures of the magnetic order that is given, and can change much with that order. The plasma energy and colour can be far off if the moments are false.", "The lowest plasmon is taken as the first energy at which ε₁ rises through zero with an ε₂ under 2, or under 5 if that zero is sharp. The strongest peak of energy loss can lie far higher. Over 8 eV ε₁ often grazes zero, so the plasmon can be many eV wide, and another zero could have counted. Its energy hasn't been tested against measurement.", "The remaining notes are on the crystal's structure and ground state.", "r²SCAN can give a metal moments that are too large, or that the real one lacks, and can choose the wrong order."], "values": {"unscreened_plasma_energy_of_free_electrons_eV": 2.84, "polarisation_of_plasmon_and_onset": "none, as they are those of the mean ε", "lowest_plasmon_eV": 13.52, "interband_onset_eV": null, "reflectance_percent": {"450 nm": 40, "550 nm": 56, "633 nm": 59, "650 nm": 58}, "permittivity_at_633_nm": {"ε1": -5.8, "ε2": 17}, "dip_in_reflectance": {"wavelength_nm": 390, "reflectance_percent": 38}, "interband_ε2": {"0.5 eV": 49, "0.75 eV": 36, "1 eV": 29, "1.25 eV": 35, "1.5 eV": 32, "2 eV": 17, "3 eV": 8.5, "5 eV": 7.9}, "plasmonic_quality_−ε1/ε2_at_633_nm": 0.34, "colour_CIELAB": {"L*": 79, "a*": 0, "b*": 15, "C*": 15}, "sunlight_absorbed_by_an_opaque_piece_percent": 43, "daylight_through_a_10_nm_film_percent": 35, "width_of_hyperbolic_range_eV": 0.0, "absorption_of_a_small_sphere_in_water_um2_per_um3": {"400 to 700 nm": 24, "700 to 1350 nm": 4.7}, "mean_interband_ε2_from_800_to_2500_nm": 35}, "structure": {"cell": {"a": 4.415, "c": 8.833}, "sites": [["Sc", "1a", 0, 0, 0], ["Sc", "1b", 0, 0, 0.5], ["Sc", "4i", 0, 0.5, 0.2476], ["Ga", "1c", 0.5, 0.5, 0], ["Al", "1d", 0.5, 0.5, 0.5]], "relaxed_in": "r²SCAN", "starting_structure": "a calculated one from the Alexandria database"}, "ground_state": {"method": "r²SCAN", "program": "dft", "energy_above_hull_meV_per_atom": 45, "magnetic_order": "ferromagnetic"}, "notes_on_the_results": {"notes": ["The mean ε₁ first rises through zero at 0.81 eV, but with an ε₂ of 35 that is too damped to count as a plasmon. The lowest zero that is sharp, or has little loss, is the plasmon at 13.52 eV.", "Up to 8 eV, the mean ε₂ of the transitions between bands has a local peak of 11 at 5.2 eV. It is already over 1 at 0.3 eV, the lowest energy that is looked at, so no onset is given. A clear window, in which it stays under 1 just above the plasmon, is looked for only where the plasmon lies under 5 eV.", "Between 0.5 and 5 eV, a small sphere of it in water absorbs with its most prominent peak at 4.44 eV, where its cross-section for each volume is 66 μm² per μm³ and ε is −0.84 + 6.0i. The sphere's plasmon needs ε₁ near −3.5 and a small ε₂.", "From 2.81 eV to 2.87 eV, ε₁ is negative for one polarisation and positive for another, and that is the widest of several such stretches. But to count as hyperbolic it has to be larger in size than ε₂ in both, and no such range is 0.05 eV wide. Within that stretch it comes nearest at 2.83 eV, where ε is −0.12 + 9.2i across c and 0.10 + 9.0i along c."]}, "run_times": {"this_property": ["r²SCAN single point with independent-particle optics (8 atoms, 512 k-points, 125 bands, k·p interpolation between the k-points, spin-polarised): 2.5 min on 4 vCPUs (AMD EPYC)."]}}